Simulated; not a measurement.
{"formula": "HfTa4Mo", "space_group": "C2/m", "property": "plasma frequency and Fermi velocity", "method": {"name": "r²SCAN", "program": "The DFT code and BoltzTraP2 26.3.1", "known_error": "In our tests on 28 metals, its plasma frequencies missed the measured ones by 13% in the median and were mostly too high, most of all in the magnets Fe and FeSn, at 1.7 and 2.6 times the measured."}, "notes": ["BoltzTraP2 interpolated the bands from 3958 irreducible k-points. The sums over the Fermi surface are at 300 K, without spin–orbit coupling. The plasma frequency is Drude's, unscreened. All electrons are taken to have one mean free path λ, which isn't calculated. Correlations that make electrons heavier are left out."], "structure": {"cell": {"a": 10.373, "b": 3.258, "c": 6.84, "beta": 109.03}, "sites": [["Hf", "2a", 0, 0, 0], ["Ta", "4i", 0.3279, 0, 0.1796], ["Ta", "4i", 0.3417, 0, 0.6504], ["Mo", "2c", 0, 0, 0.5]], "relaxed_in": "r²SCAN", "starting_structure": "a calculated one from the Alexandria database"}, "values": {"plasma_frequency_eV": 5.8, "rms_fermi_velocity_1e5_m_per_s": 4.52, "resistivity_times_mean_free_path_1e-16_ohm_m2": 7.01, "lowest_plasma_frequency_eV": 4.89, "highest_plasma_frequency_eV": 6.96, "resistivity_times_mean_free_path_along_best_axis_1e-16_ohm_m2": 4.89, "resistivity_times_mean_free_path_along_worst_axis_1e-16_ohm_m2": 9.43}, "ground_state": {"method": "r²SCAN", "program": "dft", "energy_above_hull_meV_per_atom": 92, "magnetic_order": "none"}, "notes_on_the_results": {"notes": ["The plasma frequency is 6.96 eV along b, 5.35 at 14° from [101] and 4.89 at 10° from [10−1], with a root mean square of 5.80. On their own k-mesh, these sums have 1.15 states per eV and atom at the Fermi level.", "The resistivity times λ is 4.89 × 10⁻¹⁶ Ω m² along b, 8.53 at 21° from the normal to the ab plane and 9.43 at 6° from [10−1], with a harmonic mean of 7.01."]}, "run_times": {"this_property": ["r²SCAN single point with band energies (6 atoms, 400 k-points, bands at 209 k-points): 39 s on 4 vCPUs (Intel Xeon).", "r²SCAN single point with band energies, 7 runs (6 atoms, 400 k-points): from 9 s (bands at 320 k-points) to 21 s (bands at 1,979 k-points) on 16 vCPUs (AMD EPYC), summing to 92 s.", "BoltzTraP2, band interpolation and Boltzmann transport, 3 runs (6 atoms, 8 bands): from 6 s (209 irreducible k-points) to 19 s (1,472 irreducible k-points) on 4 vCPUs (AMD EPYC), summing to 32 s.", "BoltzTraP2, band interpolation and Boltzmann transport (6 atoms, 8 bands, 3,958 irreducible k-points): 33 s on 32 vCPUs (AMD EPYC).", "Together these used 47 vCPU-minutes."]}}